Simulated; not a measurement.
{"formula": "SrCaHfSnO6", "space_group": "F-43m", "property": "band gap under pressure", "method": {"name": "r²SCAN, from cells of slightly less and more volume with the shape and atoms relaxed, at 0 K", "program": "dft", "known_error": "In our tests of r²SCAN on nine mostly stiff crystals without moments, the gap's dE/d ln V was on average 1.0 eV from the measured one and its dE/dP 7 meV per GPa, though a soft crystal's error per GPa can be many times that."}, "notes": ["The slopes leave out spin–orbit coupling, which can change them.", "The remaining notes are on the crystal's structure and ground state.", "The gap in r²SCAN is typically 20 to 30% too narrow, by our tests."], "caution": "Some of these results are doubtful; see the notes after them.", "structure": {"cell": {"a": 8.136}, "sites": [["Sr", "4a", 0, 0, 0], ["Ca", "4b", 0.5, 0.5, 0.5], ["Hf", "4c", 0.25, 0.25, 0.25], ["Sn", "4d", 0.75, 0.75, 0.75], ["O", "24g", 0.5012, 0.25, 0.25]], "relaxed_in": "r²SCAN", "starting_structure": "a calculated one from the Alexandria database"}, "values": {"gap_slope_with_pressure_meV_per_GPa": 55.2, "gap_slope_with_log_volume_eV": -9.59, "least_direct_gap_slope_with_log_volume_eV": -9.59, "hydrostatic_bulk_modulus_GPa": 174}, "ground_state": {"method": "r²SCAN", "program": "dft", "energy_above_hull_meV_per_atom": 96, "band_gap_eV": 4.67, "band_gap_with_spin_orbit_eV": 4.66, "magnetic_order": "none"}, "notes_on_the_results": {"notes": ["With 2% less and more volume (steps of 0.02 in ln V), and the shape and atoms relaxed, the pressure changes by +3.62 and −3.32 GPa, which is a bulk modulus of 174 GPa.", "The r²SCAN gap changes by +191 meV when squeezed and by −192 meV when stretched, so dE/d ln V is −9.59 eV and dE/dP is 55.2 meV per GPa.", "The gap stays direct, so the least direct gap has nearly the same slope.", "A small strain leads to a lower energy, so the structure may be unstable, and these results are for it with its symmetry kept."]}, "run_times": {"this_property": ["r²SCAN relaxation in a fixed cell, 3 runs (10 atoms, 7×7×7 k-mesh): from 19 s (1 step) to 30 s (3 steps) on 4 vCPUs (Intel Xeon), summing to 71 s.", "r²SCAN single point with band energies, 3 runs (10 atoms, 4×4×4 k-mesh, bands at 22 k-points): 5 to 15 s each on 4 vCPUs, summing to 26 s.", "Together these used 6.5 vCPU-minutes."]}}